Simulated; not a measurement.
{"formula": "BeSiN2", "space_group": "I-42d", "property": "point defect", "of": {"defect": "Si on Be's site"}, "method": {"name": "r²SCAN supercell at one k-point, searched from several starting structures in PBEsol, corrected for its size, and set against HSE06's band edges", "program": "VASP 6.6.1, with our DFT code for the band edges and the permittivity, and pydefect 0.10.1 for the correction"}, "notes": ["Charges from +2 to 0 were calculated, in a supercell of 96 atoms whose images lie 9.5 Å apart. There, at one mean-value k-point, away from Γ, VASP relaxed ten defect structures with PBEsol, and then, with r²SCAN, the best at each charge that the defect held. A relaxation stops, often at its first step in the second functional, once it is predicted to gain under 4 meV more in the first or 8 meV in the second, and that gain is counted. One that runs out of steps may have up to 50 meV left. The size correction (after Kumagai and Oba) uses a static permittivity of 8.2 to 8.4 by axis.", "Aligned by the mean electrostatic potential, HSE06's valence-band top lies 0.69 eV below r²SCAN's, and its conduction-band bottom 0.03 eV below r²SCAN's, whose gap is 4.21 eV with the supercell's settings. Unless it is said below, a deep level stays put while those edges move, so its depth changes by that edge's shift.", "The remaining notes are on the crystal's structure and ground state.", "The gap in r²SCAN is typically 20 to 30% too narrow, by our tests."], "caution": "Some of these results are doubtful; see the notes after them.", "structure": {"cell": {"a": 4.051, "c": 8.116}, "sites": [["Be", "4a", 0, 0, 0], ["Si", "4b", 0, 0, 0.5], ["N", "8d", 0.2558, 0.25, 0.125]], "relaxed_in": "r²SCAN", "starting_structure": "a calculated one from the Alexandria database"}, "values": {"host_band_gap_eV": 4.87, "stable_charges": [2, 0], "further_charges_may_be_stable": true, "transition_levels": [{"charges": "+2/0", "above_valence_band_eV": 4.55, "below_conduction_band_eV": 0.32}], "formation_energy_with_fermi_level_at_valence_band_top_eV": {"+2": -5.21, "0": 3.89}, "formation_energy_with_fermi_level_in_mid_gap_eV": -0.34, "growth_for_these_energies": {"favours_the_defect": "most", "chemical_potentials_from_elements_at_0_K_eV": {"Si": 0.0, "Be": -1.1}, "in_equilibrium_with": ["elemental Si", "solid Si₃N₄ from the Materials Project"]}, "opposite_growth": {"chemical_potentials_from_elements_at_0_K_eV": {"Si": -2.18, "Be": -1.34}, "in_equilibrium_with": ["N₂ gas at 1000 K and 1 bar", "solid Be₃N₂ from the Materials Project"], "adds_to_formation_energy_eV": 1.94}}, "ground_state": {"method": "r²SCAN", "program": "our DFT code", "energy_above_hull_meV_per_atom": 0, "magnetic_order": "none"}, "notes_on_the_results": {"notes": ["The level (+2/0) is where those two charges cross, but the charge +1 may be stable between them, since the search for a trapped electron found only one that has at most a quarter of its orbital on any one atom, and whose depth this method can't give. The charge of 0 may not be stable at all, since the state at a charge of +1 may lie lower.", "At a charge of +2, it has 4 N at 1.74 Å, where Be had 4 N at 1.77 Å. At a charge of 0, it has 4 N at 1.78 to 1.99 Å, where Be had 4 N at 1.77 Å, and lies 0.3 Å off the site.", "No run was made at a negative charge, since the search stops where PBEsol shows no level of the defect's own for more electrons, so such a state isn't ruled out.", "These further numbers aren't settled. A state at a charge of +1 isn't counted, since a carrier might trap itself more deeply. If it is counted, then by r²SCAN's own states, at +2, +1 and 0, the metastable (+2/+1) lies 0.31 eV below the conduction-band bottom. At a charge of +1 the search for a trapped electron found one that is bound by 0.72 eV, but only 14% of it lies on its leading atom. The distortion that traps the electron costs 1.38 eV, so that its light would peak at 2.77 eV.", "N₂ is taken as no richer than at 1000 K and 1 bar, and all else is at 0 K. With the Fermi level less than 2.60 eV above the valence-band top its energy is below zero, so it would form until it had pushed the Fermi level back.", "Only the nearest neighbours are listed, so longer bonds may be left out. HSE06 often makes so wide a gap too narrow, by a few tenths of an eV or, in the widest, by over 2 eV, so levels may lie further from one edge or both than is given, and one just inside the true gap may be missed. The edges' error also passes into the formation energies of charged states, and of those with a shallow or localised carrier.", "Another form of this crystal is 2 meV per atom lower, so this one may be unstable to a distortion that this supercell can't hold."], "on_the_method": {"known_error": "This sort of defect wasn't checked systematically, but donors' levels deeper than 0.1 eV were 0.4 eV from measured ones on average, and anion vacancies' 0.6 eV; formation energies were 0.5 eV off for Schottky and Frenkel pairs, nearly all in halides, and a like calculation of neutral oxygen vacancies was 0.8 eV off."}}, "run_times": {"this_property": ["Our DFT code, r²SCAN single point (8 atoms, 128 k-points): 5 s on 4 vCPUs (Intel Xeon).", "Our DFT code, HSE06 single point with band energies (8 atoms, 75 k-points, bands at 1 k-point): 8 s on 16 vCPUs (Intel Xeon).", "Our DFT code, r²SCAN single point with band energies (8 atoms, 245 k-points, bands at 4 k-points): 5 s on 4 vCPUs (Intel Xeon).", "Our DFT code, r²SCAN DFPT Γ-point phonons, permittivity and Born charges with their ground state (8 atoms, 128 k-points, further k-points of its own for the field's response): 17 s on 4 vCPUs (AMD EPYC).", "pydefect, finite-size charge corrections, 13 runs: 2 to 4 s each on 4 vCPUs, summing to 36 s.", "Its runs, timed or not, include those on the perfect crystal, and any on an element, but not those behind its hull of competing phases."]}}